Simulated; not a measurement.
{"formula": "CsRb4F5", "space_group": "C2/m", "property": "relaxed structure and formation energy", "method": {"name": "r²SCAN", "program": "dft", "known_error": "On oxides and halides in our tests, it missed measured formation enthalpies by 0.07 eV per atom and volumes by 1% on average. Its competing phases and elements may have used any of our builds. Put on one zero, their energies agreed within 0.13 meV per atom in nine of ten, but about one magnetic run in fifty ended in another state."}, "notes": ["A learned potential took the relaxation's first steps, and DFT finished it. No distortion of lower symmetry was looked for, except any that an order of spins or orbitals brings, so the crystal may be unstable against one.", "The hull is built from a list of measured and predicted phases of these elements, in the same method. Most of those were relaxed by a learned potential and then loosely by DFT, which in a few left the potential's cell as it was.", "A label such as Rb1 counts that element's sites, in the structure's order.", "The formation energy is relative to bcc Cs, bcc Rb and F₂ molecules.", "Our list of phases has no other structure of this formula, so none was compared.", "The gap of a halide in r²SCAN is typically 25 to 35% too narrow, by our tests."], "values": {"formation_energy_eV_per_atom": -2.863, "energy_above_hull_meV_per_atom": 5, "cohesive_energy_eV_per_atom": 3.67, "band_gap_eV": 6.29, "gap_is_direct": false, "least_direct_gap_eV": 6.42, "density_g_per_cm3": 4.06, "volume_Å3_per_atom": 23.31, "magnetic_order": "none", "dimensions_of_bonding": 3, "is_polar": false, "nearest_neighbours_Å": {"Rb–F": 2.78, "Cs–F": 2.93}, "neighbours": {"Cs": "6 F (2 at 2.93 and 4 at 2.96 Å) [CsF₆ octahedron, angles 86 to 94°]", "Rb1": "6 F at 2.79 to 2.88 Å [RbF₆ octahedron, angles 87 to 94°]", "Rb2": "6 F at 2.78 to 2.87 Å [RbF₆ octahedron]", "F1": "6 Rb (4 at 2.83 and 2 at 2.84 Å)", "F2": "5 Rb (1 at 2.78 and 4 at 2.85 Å) and 1 Cs at 2.93 Å", "F3": "4 Rb (2 at 2.79, 1 at 2.87 and 1 at 2.88 Å) and 2 Cs at 2.96 Å"}, "shortest_distances_of_other_pairs_Å": {"Rb–Rb": 3.98}, "lowest_mixture_of_other_formulas": [{"formula": "RbF", "space_group": "Fm-3m", "share_of_atoms": 0.8, "formation_energy_eV_per_atom": -2.87, "structure_is_from": "the Materials Project"}, {"formula": "CsF", "space_group": "Fm-3m", "share_of_atoms": 0.2, "formation_energy_eV_per_atom": -2.856, "structure_is_from": "the Materials Project"}], "energy_above_that_mixture_meV_per_atom": 5}, "structure": {"cell": {"a": 13.393, "b": 4.039, "c": 9.899, "beta": 119.49}, "sites": [["Cs", "2a", 0, 0, 0], ["Rb", "4i", 0.2008, 0, 0.7958], ["Rb", "4i", 0.4012, 0, 0.5979], ["F", "2c", 0, 0, 0.5], ["F", "4i", 0.2034, 0, 0.3097], ["F", "4i", 0.3931, 0, 0.1068]], "relaxed_in": "r²SCAN", "before_relaxation": {"source": "a calculated one from the Alexandria database", "space_group": "C2/m", "cell": {"a": 13.618, "b": 4.106, "c": 10.065, "beta": 119.54}, "sites": [["Cs", "2a", 0, 0, 0], ["Rb", "4i", 0.1992, 0, 0.7956], ["Rb", "4i", 0.4005, 0, 0.5964], ["F", "2c", 0, 0, 0.5], ["F", "4i", 0.2028, 0, 0.3076], ["F", "4i", 0.3947, 0, 0.1064]]}}, "notes_on_the_results": {"notes": ["The relaxed crystal is itself among the listed phases, one from Alexandria.", "No moments survive from a start with parallel spins.", "The band gap is indirect, from the zone-boundary point k = (0.5, 0.5, 0) to Γ. The least direct gap lies at Γ. Here k is in the reciprocal axes of the conventional cell."]}, "run_times": {"relaxation_and_ground_state": ["The learned potential PET-MAD, first guess at the structure, which DFT may not use (10 atoms): 15 s on 4 vCPUs (AMD EPYC).", "r²SCAN single point, 2 runs (10 atoms): 11 s (48 k-points, spin-polarised) and 20 s (189 k-points) on 4 vCPUs.", "r²SCAN relaxation (10 atoms, 48 k-points, 4 steps): 10 s on 4 vCPUs (AMD EPYC).", "r²SCAN single point with band energies (10 atoms, 48 k-points, bands at 90 k-points): 8 s on 16 vCPUs (AMD EPYC).", "r²SCAN single point with band energies (10 atoms, 48 k-points, bands at 17 k-points): 10 s on 4 vCPUs (Intel Xeon).", "Together these used 6.5 vCPU-minutes."]}}